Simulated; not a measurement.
{"formula": "SrB3O4(OH)3", "space_group": "P2_1/c", "property": "relaxed structure and formation energy", "method": {"name": "r²SCAN", "program": "dft", "known_error": "On oxides and halides in our tests, it missed measured formation enthalpies by 0.07 eV per atom and volumes by 1% on average. Its competing phases and elements may have used any of our builds. Put on one zero, their energies agreed within 0.13 meV per atom in nine of ten, but about one magnetic run in fifty ended in another state."}, "notes": ["A learned potential took the relaxation's first steps, and DFT finished it. No distortion of lower symmetry was looked for, except any that an order of spins or orbitals brings, so the crystal may be unstable against one.", "The hull is built from a list of measured and predicted phases of these elements, in the same method. Most of those were relaxed by a learned potential and then loosely by DFT, which in a few left the potential's cell as it was.", "The formation energy leaves out zero-point energy, which matters with so much hydrogen.", "A label such as H1 counts that element's sites, in the structure's order.", "Our list of phases has no other structure of this formula, so none was compared.", "The gap in r²SCAN is typically 20 to 30% too narrow, by our tests."], "values": {"formation_energy_eV_per_atom": -2.289, "energy_above_hull_meV_per_atom": 0, "cohesive_energy_eV_per_atom": 5.66, "band_gap_eV": 6.28, "gap_is_direct": false, "least_direct_gap_eV": 6.29, "density_g_per_cm3": 2.98, "volume_Å3_per_atom": 9.34, "magnetic_order": "none", "dimensions_of_bonding": 3, "is_polar": false, "nearest_neighbours_Å": {"H–O": 0.97, "B–O": 1.36, "Sr–O": 2.48}, "neighbours": {"Sr": "8 O at 2.48 to 2.84 Å [1 more O at 3.45 Å]", "H1 and H3": "1 O at 0.99 Å, facing 1 O at 1.65 to 1.73 Å (O–H···O 167 to 178°)", "H2": "1 O at 0.97 Å, facing 1 O at 2.19 Å (O–H···O 151°)", "B1 and B2": "4 O at 1.44 to 1.52 Å", "B3": "3 O (1 at 1.36, 1 at 1.37 and 1 at 1.38 Å)", "O1 and O3": "1 H at 0.97 to 0.99 Å, 1 B at 1.48 to 1.52 Å and 2 Sr at 2.48 to 2.70 Å", "O2": "2 B at 1.46 Å (121° apart) and 2 Sr at 2.67 and 2.84 Å", "O4": "1 H at 0.99 Å, 1 B at 1.48 Å and 1 Sr at 2.53 Å", "O5": "2 B at 1.37 and 1.50 Å (125° apart) and 1 Sr at 2.56 Å", "O6 and O7": "2 B at 1.36 to 1.48 Å (121° apart)"}, "shortest_distances_of_other_pairs_Å": {"Sr–B": 3.18}, "lowest_mixture_of_other_formulas": [{"formula": "SrB3O4(OH)3·H2O", "space_group": "P2_1/c", "share_of_atoms": 0.552, "formation_energy_eV_per_atom": -2.07, "structure_is_from": "OQMD"}, {"formula": "Sr2H3B5O11", "space_group": "C2", "share_of_atoms": 0.273, "formation_energy_eV_per_atom": -2.513}, {"formula": "Sr2B8O13(OH)2", "space_group": "P-1", "share_of_atoms": 0.175, "formation_energy_eV_per_atom": -2.628, "structure_is_by_analogy": true}], "energy_above_that_mixture_meV_per_atom": 0}, "structure": {"cell": {"a": 7.399, "b": 8.224, "c": 8.693, "beta": 98.4}, "sites": [["Sr", "4e", 0.0718, 0.2128, 0.3892], ["H", "4e", 0.153, 0.6193, 0.4245], ["H", "4e", 0.3231, 0.5513, 0.1042], ["H", "4e", 0.36, 0.0442, 0.9434], ["B", "4e", 0.2321, 0.6489, 0.885], ["B", "4e", 0.3202, 0.0341, 0.1718], ["B", "4e", 0.4806, 0.1923, 0.7144], ["O", "4e", 0.0933, 0.7207, 0.3807], ["O", "4e", 0.181, 0.5489, 0.7463], ["O", "4e", 0.214, 0.5476, 0.0282], ["O", "4e", 0.2565, 0.0452, 0.0031], ["O", "4e", 0.3425, 0.2032, 0.2374], ["O", "4e", 0.4109, 0.7215, 0.8957], ["O", "4e", 0.4969, 0.5526, 0.6977]], "relaxed_in": "r²SCAN", "before_relaxation": {"source": "a guess, made by putting other elements into another crystal's structure, and relaxing or resizing it with learned potentials", "space_group": "P2_1/c", "cell": {"a": 7.417, "b": 8.255, "c": 8.61, "beta": 98.31}, "sites": [["Sr", "4e", 0.0736, 0.2115, 0.3905], ["H", "4e", 0.1528, 0.6192, 0.4244], ["H", "4e", 0.3225, 0.552, 0.1066], ["H", "4e", 0.3592, 0.0434, 0.9411], ["B", "4e", 0.2312, 0.6494, 0.886], ["B", "4e", 0.3205, 0.0331, 0.1717], ["B", "4e", 0.4819, 0.1938, 0.7143], ["O", "4e", 0.0925, 0.7205, 0.3807], ["O", "4e", 0.181, 0.5486, 0.747], ["O", "4e", 0.2129, 0.5494, 0.0308], ["O", "4e", 0.2562, 0.0445, 0.0017], ["O", "4e", 0.3441, 0.2019, 0.2373], ["O", "4e", 0.4091, 0.7227, 0.8962], ["O", "4e", 0.4965, 0.554, 0.6977]]}}, "notes_on_the_results": {"notes": ["Through its 8 O, Sr shares edges with 1 Sr and 4 B, and corners with 4 Sr and 3 B. Through its 4 O, B1 shares edges with 3 Sr, and corners with 2 B (B–O–B 121°). Through its 4 O, B2 shares an edge with 1 Sr, and corners with 2 Sr and 3 B (B–O–B 121 to 125°). Through its 3 O, B3 shares corners with 1 Sr and 3 B (B–O–B 121 to 125°).", "The formation energy is relative to fcc Sr (ferromagnetic in r²SCAN, unlike the real metal; the moments lower that metal by about 8 meV per Sr atom), H₂ molecules, α-rhombohedral B and O₂ molecules.", "The relaxed crystal is itself among the listed phases, one built by analogy with a form of CaH₃B₃O₇.", "No moments survive from a start with parallel spins.", "The band gap is indirect, from a point near k = (0.14, 0, 0.1) to Γ. At their nearest, the two edges' k-points lie 0.15 Å⁻¹ apart. The least direct gap lies at Γ. Here k is in the reciprocal axes of the conventional cell."]}, "run_times": {"relaxation_and_ground_state": ["The learned potential PET-MAD, first guess at the structure, which DFT may not use (56 atoms): 11 s on 4 vCPUs (AMD EPYC).", "r²SCAN single point, 2 runs (56 atoms): 26 s (3×3×3 k-mesh, spin-polarised) and 28 s (80 k-points) on 16 vCPUs (Intel Xeon).", "r²SCAN relaxation (56 atoms, 3×3×3 k-mesh, 6 steps): 28 s on 16 vCPUs (Intel Xeon).", "r²SCAN single point with band energies, 2 runs (56 atoms, 3×3×3 k-mesh): 13 s (bands at 65 k-points) and 22 s (bands at 16 k-points) on 16 vCPUs.", "Together these used 32 vCPU-minutes."]}}